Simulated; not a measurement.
{"formula": "Ba3Mn2O6", "space_group": "I4/mmm", "property": "magnetic ground state among collinear orders", "method": {"name": "r²SCAN+U (U = 1.7 eV on Mn)", "program": "dft", "known_error": "On oxides and halides with a U in our tests, it told rightly whether a magnet has a net moment or is an antiferromagnet in 158 of 184, missed measured ordered moments by 0.3 μB on average, and gave an order to 10 of 11 that really have none. Its competing phases and elements may have used one too. Put on one zero, their energies agreed within 0.13 meV per atom in nine of ten, but about one magnetic run in fifty ended in another state."}, "notes": ["The moments are spins alone, and a site's is that within a sphere whose radius is about 0.4 of its atom's shortest bond.", "A label such as O1 counts that element's sites, in the structure's order."], "caution": "Some of these results are doubtful; see the notes after them.", "structure": {"cell": {"a": 3.948, "c": 21.745}, "sites": [["Ba", "2a", 0, 0, 0], ["Ba", "4e", 0, 0, 0.1831], ["Mn", "4e", 0, 0, 0.3995], ["O", "4e", 0, 0, 0.3084], ["O", "8g", 0, 0.5, 0.0872]], "relaxed_in": "r²SCAN+U (U = 1.7 eV on Mn)", "starting_structure": "a calculated one from the Alexandria database"}, "values": {"magnetic_order": "antiferromagnetic", "kind_of_order_is_decided_in_this_method": false, "net_moment_μB_per_formula_unit": 0.0, "site_moments_μB": {"Mn": [3.37, -3.37], "O1": [0.07, -0.07]}, "list_of_orders": [{"order": "the ground state's order (spins opposed in none of the Mn–Mn pairs at 3.95 Å, all at 4.39 Å, none at 7.08 Å and all at 7.10 Å)", "energy_meV_per_magnetic_atom": -14.8}, {"order": "spins opposed in none of the Mn–Mn pairs at 3.95 Å, all at 4.39 Å, all at 7.08 Å and all at 7.10 Å", "energy_meV_per_magnetic_atom": -6.2}, {"order": "parallel spins", "energy_meV_per_magnetic_atom": 0}, {"order": "spins opposed in none of the Mn–Mn pairs at 3.95 Å, none at 4.39 Å, all at 7.08 Å and none at 7.10 Å", "energy_meV_per_magnetic_atom": 6.6}, {"order": "spins opposed in all of the Mn–Mn pairs at 3.95 Å, all at 4.39 Å, half at 7.08 Å and all at 7.10 Å", "energy_meV_per_magnetic_atom": 34}]}, "ground_state": {"method": "r²SCAN+U", "program": "dft", "energy_above_hull_meV_per_atom": 56}, "notes_on_the_results": {"notes": ["By their coarse meshes of k-points, the list's energies can be several meV off.", "Spins are parallel out to 3.95 Å, and opposed in all of the Mn–Mn pairs at 4.37 Å and in none at 5.58 Å. The spins form (001) layers 4.4 to 6.5 Å apart, two up and two down. The pairs that O bridges at over 140° are Mn–O–Mn at 3.95 Å (163°), all parallel.", "This is the lowest state found from eight collinear starts. The list's distances and energies, per Mn, are from rougher runs with fewer k-points, on the structure relaxed from parallel spins. With the two compared states relaxed and with the full k-points, this state lies 15.8 meV per Mn below parallel spins. The list leaves out further states, from +16.3 up.", "The Mn ions lie on a symmetry axis and, by a rough count from the net moment, may have their d level partly filled, and no run started from a Jahn–Teller distortion that alternates from ion to ion. So r²SCAN+U could have missed a gap that needs such a distortion, or an order of the orbitals or charges.", "The electrons with a U may settle in several states, and this is the lowest that a search found in this cell.", "The crystal comes out as a metal with its U, which suits insulators: a U favours moments, and an order of charges or orbitals that would open a gap can be missed."]}}